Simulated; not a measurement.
{"formula": "C24H28N2O6", "space_group": "P-1", "property": "effective masses", "method": {"name": "r²SCAN+rVV10 without spin–orbit coupling or phonons, as the bare bands' conductivity masses, averaged over each edge's carriers at 300 K", "program": "The DFT code and BoltzTraP2 26.3.1"}, "notes": ["A carrier's mass is the harmonic mean over directions.", "The distance to the next band is the least at one k-point, among the states within 0.1 eV of the edge.", "A density-of-states mass gives the effective density of states at 300 K, and can lie under the conductivity mass where a band isn't parabolic.", "Values are capped at 50 mₑ. A heavier mass is only rough, and the interpolation's noise can make it far too light.", "Coordinates of k are in the reciprocal axes of the conventional cell.", "The remaining notes are on the crystal's structure and ground state.", "In a crystal of molecules, the gap in r²SCAN+rVV10 was typically 35 to 45% narrower than by G₀W₀ in our tests."], "structure": {"cell": {"a": 6.955, "b": 8.921, "c": 9.351, "alpha": 100.52, "beta": 101.96, "gamma": 107.99}, "sites": [["C", "2i", 0.0477, 0.4841, 0.1482], ["C", "2i", 0.125, 0.6345, 0.9638], ["C", "2i", 0.1727, 0.618, 0.1107], ["C", "2i", 0.1877, 0.8839, 0.5942], ["C", "2i", 0.2303, 0.1338, 0.7786], ["C", "2i", 0.2405, 0.0643, 0.635], ["C", "2i", 0.2747, 0.2995, 0.8312], ["C", "2i", 0.2951, 0.1681, 0.5409], ["C", "2i", 0.33, 0.3999, 0.7374], ["C", "2i", 0.3398, 0.3356, 0.5936], ["C", "2i", 0.3458, 0.0918, 0.1563], ["C", "2i", 0.3653, 0.2026, 0.305], ["H", "2i", -0.0017, 0.3743, 0.3069], ["H", "2i", 0.1465, 0.6862, 0.4246], ["H", "2i", 0.1844, 0.0507, 0.8468], ["H", "2i", 0.1816, 0.0135, 0.1], ["H", "2i", 0.2223, 0.739, 0.9351], ["H", "2i", 0.2171, 0.8754, 0.3823], ["H", "2i", 0.2641, 0.3505, 0.9425], ["H", "2i", 0.2662, 0.2759, 0.2897], ["H", "2i", 0.3093, 0.7086, 0.1968], ["H", "2i", 0.363, 0.5299, 0.7761], ["H", "2i", 0.3767, 0.4147, 0.5206], ["H", "2i", 0.4038, 0.1657, 0.0826], ["H", "2i", 0.4394, 0.0149, 0.1724], ["H", "2i", 0.5288, 0.2839, 0.3612], ["O", "2i", 0.0967, 0.4761, 0.2951], ["O", "2i", 0.1445, 0.8067, 0.6892], ["O", "2i", 0.2975, 0.0994, 0.4001], ["N", "2i", 0.1914, 0.8099, 0.4582]], "relaxed_in": "r²SCAN+rVV10", "starting_structure": "a measured one from the Crystallography Open Database"}, "values": {"electron_mass_mₑ": 15, "electron_masses_by_direction_mₑ": {"at 15° from [1−10]": 8.2, "at 13° from [11−1]": 20, "at 27° from [111]": 38}, "electron_density_of_states_mass_mₑ": 10, "effective_density_of_conduction_states_at_300_K_per_cm3": 8e+20, "conduction_bottom_at": "zone-boundary point k = (0.5, 0, 0)", "distance_to_the_next_conduction_band_eV": 0.12, "hole_mass_mₑ": 24, "hole_masses_by_direction_mₑ": {"at 11° from [10−1]": 14, "at 25° from the normal to the bc plane": 23, "at 6° from the normal to the ac plane": "over 50"}, "hole_density_of_states_mass_mₑ": 9.6, "effective_density_of_valence_states_at_300_K_per_cm3": 7.5e+20, "valence_top_at": "zone-boundary point k = (0, 0, 0.5)", "distance_to_the_next_valence_band_eV": 0.75}, "ground_state": {"method": "r²SCAN+rVV10", "program": "dft", "energy_above_hull_meV_per_atom": 159, "magnetic_order": "none"}, "notes_on_the_results": {"notes": ["Holes, whose edge lies at the zone-boundary point k = (0, 0, 0.5): 14.1 mₑ at 11° from [10−1], 23.1 at 25° from the normal to the bc plane and 86 at 6° from the normal to the ac plane, with a harmonic mean of 23.9. Their density-of-states mass, with all bands and valleys, is 9.60 mₑ. At the edge's own wavevector, the next band lies 0.92 eV lower. Among the states within 0.1 eV of the edge, that vertical distance falls to about 0.75 eV.", "The remaining notes are on the crystal's structure and ground state.", "Its volume ends 9% smaller than in the measured structure from which it began. The calculation leaves out thermal and zero-point expansion."], "on_the_method": {"known_error": "We have no test on crystals of molecules or on bands as narrow as its electrons' and holes', whose masses depend strongly on the functional, and whose real carriers often hop as small polarons."}}, "run_times": {"this_property": ["r²SCAN+rVV10 single point with band energies, 5 runs (60 atoms, 24 k-points): from 9 s (bands at 1 k-point) to 55 s (bands at 320 k-points) on 16 vCPUs (AMD EPYC), summing to 2.4 min.", "BoltzTraP2, band interpolation and Boltzmann transport (60 atoms, 3 bands, 222 irreducible k-points): 2 s on 4 vCPUs (AMD EPYC).", "Together these used 38 vCPU-minutes."]}}